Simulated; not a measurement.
{"formula": "Ag2MnSiS4", "space_group": "I-42m", "property": "band gap and magnetic moments under pressure", "method": {"name": "r²SCAN, from cells of slightly less and more volume with the shape and atoms relaxed, at 0 K", "program": "dft", "known_error": "In our tests of r²SCAN on nine mostly stiff crystals without moments, the gap's dE/d ln V was on average 1.0 eV from the measured one and its dE/dP 7 meV per GPa, though a soft crystal's error per GPa can be many times that, and those tests say nothing of a magnet's slopes."}, "notes": ["The remaining notes are on the crystal's structure and ground state.", "r²SCAN can choose the wrong magnetic order, or give one to a crystal that really has none."], "caution": "The crystal's structure or ground state is in some doubt; see the notes after the results.", "structure": {"cell": {"a": 5.419, "c": 11.663}, "sites": [["Ag", "4d", 0, 0.5, 0.25], ["Mn", "2a", 0, 0, 0], ["Si", "2b", 0, 0, 0.5], ["S", "8i", 0.2265, 0.2265, 0.3927]], "relaxed_in": "r²SCAN", "starting_structure": "a calculated one from the Alexandria database"}, "values": {"gap_slope_with_pressure_meV_per_GPa": 29.4, "gap_slope_with_log_volume_eV": -1.9, "least_direct_gap_slope_with_log_volume_eV": -1.31, "log_moment_slope_with_log_volume": 0.07, "hydrostatic_bulk_modulus_GPa": 64.6}, "ground_state": {"method": "r²SCAN", "program": "dft", "energy_above_hull_meV_per_atom": 10, "band_gap_eV": 1.86, "magnetic_order": "antiferromagnetic"}, "notes_on_the_results": {"notes": ["With 2% less and more volume (steps of 0.02 in ln V), and the shape and atoms relaxed, in the same magnetic order, the pressure changes by +1.35 and −1.23 GPa, which is a bulk modulus of 64.6 GPa. Each 1% of volume changes a by 0.35% and c by 0.30%.", "The r²SCAN gap changes by +35 meV when squeezed and by −40 meV when stretched, so dE/d ln V is −1.90 eV and dE/dP is 29.4 meV per GPa.", "The least direct gap changes by +24 meV when squeezed and by −29 meV when stretched, so its dE/d ln V is −1.31 eV and its dE/dP is 20.3 meV per GPa.", "The integral of the spin density's size, which is 0.62 μB per atom, changes by −0.14% when squeezed and by +0.13% when stretched, so d ln m/d ln V is 0.07.", "The remaining notes are on the crystal's structure and ground state.", "Without a U, the gap in r²SCAN of a compound with moments on an open d shell can be several times too narrow."]}, "run_times": {"this_property": ["r²SCAN relaxation in a fixed cell, 7 runs (16 atoms, 120 k-points, spin-polarised): from 20 s (2 steps) to 44 s (5 steps) on 16 vCPUs (AMD EPYC), summing to 3.7 min.", "r²SCAN single point with band energies, 3 runs (16 atoms, 120 k-points, spin-polarised): from 23 s (bands at 41 k-points) to 25 s (bands at 51 k-points) on 16 vCPUs (AMD EPYC), summing to 72 s.", "Together these used 78 vCPU-minutes."]}}